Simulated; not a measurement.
{"formula": "MgTi3Zn4", "space_group": "Pmmm", "property": "surface energy and work function", "of": {"face": "(0 1 0)", "terminations": ["Ti2Zn2, with MgTiZn2 at 2.19 Å beneath it as cut", "MgTiZn2, with Ti2Zn2 at 2.18 Å beneath it as cut"]}, "method": {"name": "r²SCAN on a slab", "program": "dft", "known_error": "In our r²SCAN tests on four faces of Fe and Ni, work functions were 0.25 to 1.0 eV too low, and Fe's mean surface energy matched measurement; other magnets' are untested."}, "notes": ["The slab was started in the crystal's magnetic order, and no other was tried at the face.", "The surface stress is rough: in our test on one face of a metal, it went from 0.8 to 1.9 N/m with the mesh and the thickness.", "The moments are sizes, for each element's outermost atoms, however deep those lie. Each is within a sphere whose radius is about 0.4 of its atom's shortest bond, so a change in that bond at the face changes the value by that alone.", "The slab's two sides differ, so its energy and stress are their means, and any pair of numbers is in the order of the terminations.", "The slab is bare and stoichiometric. A learned potential (PET-OMat) chose its cut and starting positions, from which r²SCAN relaxed it, with its middle held. A reconstruction may have been missed, and no other thickness was tried.", "The remaining notes are on the crystal's structure and ground state.", "r²SCAN can give a metal moments that are too large, or that the real one lacks, and can choose the wrong order."], "structure": {"cell": {"a": 3.266, "b": 4.37, "c": 8.774}, "sites": [["Mg", "1a", 0, 0, 0], ["Ti", "1c", 0, 0, 0.5], ["Ti", "2r", 0, 0.5, 0.2533], ["Zn", "1f", 0.5, 0.5, 0], ["Zn", "1h", 0.5, 0.5, 0.5], ["Zn", "2s", 0.5, 0, 0.2537]], "relaxed_in": "r²SCAN", "starting_structure": "a calculated one from the Alexandria database", "slab": {"atoms": 32, "thickness_A": 17.5, "surface_cell": {"a": 3.27, "b": 8.77, "gamma": 90.0}}}, "values": {"mean_surface_energy_J_per_m2": 1.58, "work_function_eV": [4.32, 4.07], "mean_tensile_surface_stress_averaged_over_directions_N_per_m": 1.0, "outer_atoms_move_out_from_slab_middle_A": [{"Ti": -0.09, "Zn": 0.14}, {"Mg": 0.24, "Ti": -0.21, "Zn": 0.01}], "moment_within_spheres_of_topmost_atoms_μB": [{"Ti": 1.07}, {"Ti": 1.12}], "their_moment_within_spheres_in_the_crystal_μB": [{"Ti": 0.61}, {"Ti": 0.0}]}, "ground_state": {"method": "r²SCAN", "program": "dft", "energy_above_hull_meV_per_atom": 53, "magnetic_order": "antiferromagnetic"}, "notes_on_the_results": {"notes": ["The cut breaks 20.9 Ti–Zn (2.73 Å), 14.0 Zn–Zn (3.07 to 3.12 Å), 7.0 Mg–Ti (3.12 Å), 7.0 Mg–Zn (2.73 Å) and 7.0 Ti–Ti (3.08 Å) bonds per nm², for the two new faces together."]}, "run_times": {"this_property": ["The learned potential PET-OMat, first guess at the structure, which DFT may not use (16 atoms): 10 s on 4 vCPUs (Intel Xeon).", "The learned potential PET-OMat, screening and relaxations of candidate slabs, 3 runs (at most 96 atoms): from 43 s (1 face) to 3.5 min (12 faces) on 16 vCPUs (AMD EPYC), summing to 5.2 min.", "r²SCAN relaxation in a fixed cell, 4 runs (spin-polarised, cell with vacuum): from 77 s (32 atoms, 60 k-points, 5 steps) to 13 min (48 atoms, 24 k-points, 6 steps) on 16 vCPUs, summing to 26 min.", "r²SCAN single point, 7 runs (spin-polarised): from 43 s (16 atoms, 952 k-points) to 6.3 min (48 atoms, 51 k-points, cell with vacuum) on 16 vCPUs, summing to 15 min.", "Together these used 12 vCPU-hours.", "These runs were for 4 cuts of its faces together."]}}